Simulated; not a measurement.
{"series": "A radical breaks one of a surface atom's bonds (the etchant: Cl; the surface: Ge(100)-(2×1), with one Cl on each dimer atom; the site: 1; the atom's end groups at first: Cl; the atom that the radical attacks: the reacting one; the kind of bond: one to the solid; the earlier steps' gas: Cl₂)", "what_changes": "the number of earlier steps on that atom, and where an atom has unlike bonds the one that breaks", "about": "These values are gathered from the members' own records, and the series may have further members that aren't given here. A pair of members is compared in the methods that have both. The methods disagree on it if two put it in opposite orders, each by more than any stated margin, and it's otherwise too close to tell if one is within that margin. Signs are counted likewise. A percentage is null where the mean size is within the margin. Agreement between methods doesn't show that they're right.", "quantities": [{"quantity": "the barrier from the lowest earlier minimum on the surface to the saddle, in eV", "methods_and_checks": [{"for": ["0, (*Ge)₂(*GeCl)GeCl, bond to *Ge (a back bond)"], "about": "Plane-wave PAW DFT on slabs in the DFT code, with no zero-point terms. A learned potential proposed the structures, r²SCAN+rVV10 converged them, and any other method is a single point on those. For five abstractions of H from silanes and germane by H or Br atoms in the gas, whose measured activation energies are 0.03 to 0.22 eV, r²SCAN+rVV10 and HSE06-D3(BJ) gave no barrier, and CCSD(T) on r²SCAN+rVV10's paths was 67% too low, so all missed our mark. The highest step of one atom's removal didn't predict the measured activation energies of eight whole etches of Si and SiO₂, and missed our mark. Three of those, all by halogens or their atoms, had a stage for which no path to a stable product was found, and the other five were off by 0.8 eV on average (about 80%). RPBE has no dispersion term, so can put a state that dispersion binds, as it does a large adsorbed molecule, far too high. The methods' agreement is therefore also counted without it."}, {"for": ["0, (*Ge)₂(*GeCl)GeCl, bond to *GeCl (a dimer bond)", "1, (*Ge)₂GeCl₂, bond to *Ge (a back bond)", "2, (*Ge)GeCl₃, bond to *Ge (a back bond)"], "about": "Plane-wave PAW DFT on slabs in the DFT code, with no zero-point terms. A learned potential proposed the structures, r²SCAN+rVV10 converged them, and any other method is a single point on those. For five abstractions of H from silanes and germane by H or Br atoms in the gas, whose measured activation energies are 0.03 to 0.22 eV, r²SCAN+rVV10 and HSE06-D3(BJ) gave no barrier, and CCSD(T) on r²SCAN+rVV10's paths was 67% too low, so all missed our mark. The highest step of one atom's removal didn't predict the measured activation energies of eight whole etches of Si and SiO₂, and missed our mark. Three of those, all by halogens or their atoms, had a stage for which no path to a stable product was found, and the other five were off by 0.8 eV on average (about 80%). RPBE has no dispersion term, so can put a state that dispersion binds, as it does a large adsorbed molecule, far too high. The methods' agreement is therefore also counted without it. A value “on a cluster” is a hybrid's on the slab, corrected to the named method on a cluster that is cut from it, and so isn't independent of that hybrid's."}], "members": [{"member": "0, (*Ge)₂(*GeCl)GeCl, bond to *Ge (a back bond)", "note": "No saddle was found, and the barrier is unknown. One of its states has partly filled levels, and so no true spin state."}, {"member": "0, (*Ge)₂(*GeCl)GeCl, bond to *GeCl (a dimer bond)", "note": "Its radical was led past another atom, on which a free one would probably rest."}, {"member": "1, (*Ge)₂GeCl₂, bond to *Ge (a back bond)", "note": "Its own record lists a doubt. Its layer is crowded, and the value includes that strain or its relief. Its path was found by leading the etchant in along one line, and a free one may react elsewhere first.", "r²SCAN+rVV10": 0.11, "HSE06-D3(BJ)": 0.19, "rev-vdW-DF2": 0.09, "RPBE": 0.4, "ωB97M-V on a cluster": 0.22}, {"member": "2, (*Ge)GeCl₃, bond to *Ge (a back bond)", "note": "Its own record lists a doubt. Earlier steps left its group in a pit, and the value includes the relief of any strain there. Its layer is crowded, and the value includes that strain or its relief.", "r²SCAN+rVV10": 0.31, "HSE06-D3(BJ)": 0.42, "rev-vdW-DF2": 0.21, "RPBE": 0.39, "ωB97M-V on a cluster": 0.51}], "agreement": {"margin": 0.03, "all methods but RPBE and ωB97M-V on a cluster": {"on_each_member's_sign": {"agree": 2, "disagree": 0}, "on_each_pair's_order": {"agree": 1, "disagree": 0}}, "all methods": {"on_each_member's_sign": {"agree": 2, "disagree": 0}, "on_each_pair's_order": {"agree": 0, "disagree": 0, "too_close_to_tell": 1}}, "HSE06-D3(BJ) against r²SCAN+rVV10": {"on_each_member's_sign": {"agree": 2, "disagree": 0}, "on_each_pair's_order": {"agree": 1, "disagree": 0}, "mean_difference": 0.095, "mean_absolute_difference_as_percent_of_the_mean_size": 45.2, "mean_absolute_difference_in_changes_between_members_as_percent_of_their_mean_size": 15.0}, "rev-vdW-DF2 against r²SCAN+rVV10": {"on_each_member's_sign": {"agree": 2, "disagree": 0}, "on_each_pair's_order": {"agree": 1, "disagree": 0}, "mean_difference": -0.06, "mean_absolute_difference_as_percent_of_the_mean_size": 28.6, "mean_absolute_difference_in_changes_between_members_as_percent_of_their_mean_size": 40.0}, "RPBE against r²SCAN+rVV10": {"on_each_member's_sign": {"agree": 2, "disagree": 0}, "on_each_pair's_order": {"agree": 0, "disagree": 0, "too_close_to_tell": 1}, "mean_difference": 0.185, "mean_absolute_difference_as_percent_of_the_mean_size": 88.1, "mean_absolute_difference_in_changes_between_members_as_percent_of_their_mean_size": 105.0}, "ωB97M-V on a cluster against r²SCAN+rVV10": {"on_each_member's_sign": {"agree": 2, "disagree": 0}, "on_each_pair's_order": {"agree": 1, "disagree": 0}, "mean_difference": 0.155, "mean_absolute_difference_as_percent_of_the_mean_size": 73.8, "mean_absolute_difference_in_changes_between_members_as_percent_of_their_mean_size": 45.0}}}, {"quantity": "the largest rise on the whole way from the reactants to the products, any desorption included, in eV", "methods_and_checks": [{"for": ["0, (*Ge)₂(*GeCl)GeCl, bond to *Ge (a back bond)"], "about": "Plane-wave PAW DFT on slabs in the DFT code, with no zero-point terms. A learned potential proposed the structures, r²SCAN+rVV10 converged them, and any other method is a single point on those. For five abstractions of H from silanes and germane by H or Br atoms in the gas, whose measured activation energies are 0.03 to 0.22 eV, r²SCAN+rVV10 and HSE06-D3(BJ) gave no barrier, and CCSD(T) on r²SCAN+rVV10's paths was 67% too low, so all missed our mark. The highest step of one atom's removal didn't predict the measured activation energies of eight whole etches of Si and SiO₂, and missed our mark. Three of those, all by halogens or their atoms, had a stage for which no path to a stable product was found, and the other five were off by 0.8 eV on average (about 80%). RPBE has no dispersion term, so can put a state that dispersion binds, as it does a large adsorbed molecule, far too high. The methods' agreement is therefore also counted without it."}, {"for": ["0, (*Ge)₂(*GeCl)GeCl, bond to *GeCl (a dimer bond)", "1, (*Ge)₂GeCl₂, bond to *Ge (a back bond)", "2, (*Ge)GeCl₃, bond to *Ge (a back bond)"], "about": "Plane-wave PAW DFT on slabs in the DFT code, with no zero-point terms. A learned potential proposed the structures, r²SCAN+rVV10 converged them, and any other method is a single point on those. For five abstractions of H from silanes and germane by H or Br atoms in the gas, whose measured activation energies are 0.03 to 0.22 eV, r²SCAN+rVV10 and HSE06-D3(BJ) gave no barrier, and CCSD(T) on r²SCAN+rVV10's paths was 67% too low, so all missed our mark. The highest step of one atom's removal didn't predict the measured activation energies of eight whole etches of Si and SiO₂, and missed our mark. Three of those, all by halogens or their atoms, had a stage for which no path to a stable product was found, and the other five were off by 0.8 eV on average (about 80%). RPBE has no dispersion term, so can put a state that dispersion binds, as it does a large adsorbed molecule, far too high. The methods' agreement is therefore also counted without it. A value “on a cluster” is a hybrid's on the slab, corrected to the named method on a cluster that is cut from it, and so isn't independent of that hybrid's."}], "members": [{"member": "0, (*Ge)₂(*GeCl)GeCl, bond to *Ge (a back bond)", "note": "No saddle was found, and the barrier is unknown. One of its states has partly filled levels, and so no true spin state."}, {"member": "0, (*Ge)₂(*GeCl)GeCl, bond to *GeCl (a dimer bond)", "note": "Its radical was led past another atom, on which a free one would probably rest."}, {"member": "1, (*Ge)₂GeCl₂, bond to *Ge (a back bond)", "note": "Its own record lists a doubt. Its layer is crowded, and the value includes that strain or its relief. Its path was found by leading the etchant in along one line, and a free one may react elsewhere first.", "r²SCAN+rVV10": 0.11, "HSE06-D3(BJ)": 0.19, "rev-vdW-DF2": 0.09, "RPBE": 0.4, "ωB97M-V on a cluster": 0.22}, {"member": "2, (*Ge)GeCl₃, bond to *Ge (a back bond)", "note": "Its own record lists a doubt. Earlier steps left its group in a pit, and the value includes the relief of any strain there. Its layer is crowded, and the value includes that strain or its relief.", "r²SCAN+rVV10": 0.34, "HSE06-D3(BJ)": 0.43, "rev-vdW-DF2": 0.32, "RPBE": 0.39}], "agreement": {"margin": 0.03, "all methods but RPBE and ωB97M-V on a cluster": {"on_each_member's_sign": {"agree": 2, "disagree": 0}, "on_each_pair's_order": {"agree": 1, "disagree": 0}}, "all methods": {"on_each_member's_sign": {"agree": 2, "disagree": 0}, "on_each_pair's_order": {"agree": 0, "disagree": 0, "too_close_to_tell": 1}}, "HSE06-D3(BJ) against r²SCAN+rVV10": {"on_each_member's_sign": {"agree": 2, "disagree": 0}, "on_each_pair's_order": {"agree": 1, "disagree": 0}, "mean_difference": 0.085, "mean_absolute_difference_as_percent_of_the_mean_size": 37.8, "mean_absolute_difference_in_changes_between_members_as_percent_of_their_mean_size": 4.3}, "rev-vdW-DF2 against r²SCAN+rVV10": {"on_each_member's_sign": {"agree": 2, "disagree": 0}, "on_each_pair's_order": {"agree": 1, "disagree": 0}, "mean_difference": -0.02, "mean_absolute_difference_as_percent_of_the_mean_size": 8.9, "mean_absolute_difference_in_changes_between_members_as_percent_of_their_mean_size": 0.0}, "RPBE against r²SCAN+rVV10": {"on_each_member's_sign": {"agree": 2, "disagree": 0}, "on_each_pair's_order": {"agree": 0, "disagree": 0, "too_close_to_tell": 1}, "mean_difference": 0.17, "mean_absolute_difference_as_percent_of_the_mean_size": 75.6, "mean_absolute_difference_in_changes_between_members_as_percent_of_their_mean_size": 104.3}}}, {"quantity": "the saddle's energy from the gas, in eV", "methods_and_checks": [{"for": ["0, (*Ge)₂(*GeCl)GeCl, bond to *Ge (a back bond)"], "about": "Plane-wave PAW DFT on slabs in the DFT code, with no zero-point terms. A learned potential proposed the structures, r²SCAN+rVV10 converged them, and any other method is a single point on those. For five abstractions of H from silanes and germane by H or Br atoms in the gas, whose measured activation energies are 0.03 to 0.22 eV, r²SCAN+rVV10 and HSE06-D3(BJ) gave no barrier, and CCSD(T) on r²SCAN+rVV10's paths was 67% too low, so all missed our mark. The highest step of one atom's removal didn't predict the measured activation energies of eight whole etches of Si and SiO₂, and missed our mark. Three of those, all by halogens or their atoms, had a stage for which no path to a stable product was found, and the other five were off by 0.8 eV on average (about 80%). RPBE has no dispersion term, so can put a state that dispersion binds, as it does a large adsorbed molecule, far too high. The methods' agreement is therefore also counted without it."}, {"for": ["0, (*Ge)₂(*GeCl)GeCl, bond to *GeCl (a dimer bond)", "1, (*Ge)₂GeCl₂, bond to *Ge (a back bond)", "2, (*Ge)GeCl₃, bond to *Ge (a back bond)"], "about": "Plane-wave PAW DFT on slabs in the DFT code, with no zero-point terms. A learned potential proposed the structures, r²SCAN+rVV10 converged them, and any other method is a single point on those. For five abstractions of H from silanes and germane by H or Br atoms in the gas, whose measured activation energies are 0.03 to 0.22 eV, r²SCAN+rVV10 and HSE06-D3(BJ) gave no barrier, and CCSD(T) on r²SCAN+rVV10's paths was 67% too low, so all missed our mark. The highest step of one atom's removal didn't predict the measured activation energies of eight whole etches of Si and SiO₂, and missed our mark. Three of those, all by halogens or their atoms, had a stage for which no path to a stable product was found, and the other five were off by 0.8 eV on average (about 80%). RPBE has no dispersion term, so can put a state that dispersion binds, as it does a large adsorbed molecule, far too high. The methods' agreement is therefore also counted without it. A value “on a cluster” is a hybrid's on the slab, corrected to the named method on a cluster that is cut from it, and so isn't independent of that hybrid's."}], "members": [{"member": "0, (*Ge)₂(*GeCl)GeCl, bond to *Ge (a back bond)", "note": "No saddle was found, and the barrier is unknown. One of its states has partly filled levels, and so no true spin state."}, {"member": "0, (*Ge)₂(*GeCl)GeCl, bond to *GeCl (a dimer bond)", "note": "Its radical was led past another atom, on which a free one would probably rest."}, {"member": "1, (*Ge)₂GeCl₂, bond to *Ge (a back bond)", "note": "Its own record lists a doubt. Its layer is crowded, and the value includes that strain or its relief. Its path was found by leading the etchant in along one line, and a free one may react elsewhere first.", "r²SCAN+rVV10": -0.24, "HSE06-D3(BJ)": -0.09, "rev-vdW-DF2": -0.39, "RPBE": 0.26, "ωB97M-V on a cluster": -0.02}, {"member": "2, (*Ge)GeCl₃, bond to *Ge (a back bond)", "note": "Its own record lists a doubt. Earlier steps left its group in a pit, and the value includes the relief of any strain there. Its layer is crowded, and the value includes that strain or its relief.", "r²SCAN+rVV10": -0.02, "HSE06-D3(BJ)": 0.16, "rev-vdW-DF2": -0.23, "RPBE": 0.28, "ωB97M-V on a cluster": 0.27}], "agreement": {"margin": 0.03, "all methods but RPBE and ωB97M-V on a cluster": {"on_each_member's_sign": {"agree": 1, "disagree": 1}, "on_each_pair's_order": {"agree": 1, "disagree": 0}}, "all methods": {"on_each_member's_sign": {"agree": 0, "disagree": 2}, "on_each_pair's_order": {"agree": 0, "disagree": 0, "too_close_to_tell": 1}}, "HSE06-D3(BJ) against r²SCAN+rVV10": {"on_each_member's_sign": {"agree": 1, "disagree": 0, "too_close_to_tell": 1}, "on_each_pair's_order": {"agree": 1, "disagree": 0}, "mean_difference": 0.165, "mean_absolute_difference_as_percent_of_the_mean_size": 126.9, "mean_absolute_difference_in_changes_between_members_as_percent_of_their_mean_size": 13.6}, "rev-vdW-DF2 against r²SCAN+rVV10": {"on_each_member's_sign": {"agree": 1, "disagree": 0, "too_close_to_tell": 1}, "on_each_pair's_order": {"agree": 1, "disagree": 0}, "mean_difference": -0.18, "mean_absolute_difference_as_percent_of_the_mean_size": 138.5, "mean_absolute_difference_in_changes_between_members_as_percent_of_their_mean_size": 27.3}, "RPBE against r²SCAN+rVV10": {"on_each_member's_sign": {"agree": 0, "disagree": 1, "too_close_to_tell": 1}, "on_each_pair's_order": {"agree": 0, "disagree": 0, "too_close_to_tell": 1}, "mean_difference": 0.4, "mean_absolute_difference_as_percent_of_the_mean_size": 307.7, "mean_absolute_difference_in_changes_between_members_as_percent_of_their_mean_size": 90.9}, "ωB97M-V on a cluster against r²SCAN+rVV10": {"on_each_member's_sign": {"agree": 0, "disagree": 0, "too_close_to_tell": 2}, "on_each_pair's_order": {"agree": 1, "disagree": 0}, "mean_difference": 0.255, "mean_absolute_difference_as_percent_of_the_mean_size": 196.2, "mean_absolute_difference_in_changes_between_members_as_percent_of_their_mean_size": 31.8}}}, {"quantity": "the reaction energy, in eV", "methods_and_checks": [{"for": ["0, (*Ge)₂(*GeCl)GeCl, bond to *Ge (a back bond)"], "about": "Plane-wave PAW DFT on slabs in the DFT code, with no zero-point terms. A learned potential proposed the structures, r²SCAN+rVV10 converged them, and any other method is a single point on those. For five abstractions of H from silanes and germane by H or Br atoms in the gas, whose measured activation energies are 0.03 to 0.22 eV, r²SCAN+rVV10 and HSE06-D3(BJ) gave no barrier, and CCSD(T) on r²SCAN+rVV10's paths was 67% too low, so all missed our mark. The highest step of one atom's removal didn't predict the measured activation energies of eight whole etches of Si and SiO₂, and missed our mark. Three of those, all by halogens or their atoms, had a stage for which no path to a stable product was found, and the other five were off by 0.8 eV on average (about 80%). RPBE has no dispersion term, so can put a state that dispersion binds, as it does a large adsorbed molecule, far too high. The methods' agreement is therefore also counted without it."}, {"for": ["0, (*Ge)₂(*GeCl)GeCl, bond to *GeCl (a dimer bond)", "1, (*Ge)₂GeCl₂, bond to *Ge (a back bond)", "2, (*Ge)GeCl₃, bond to *Ge (a back bond)"], "about": "Plane-wave PAW DFT on slabs in the DFT code, with no zero-point terms. A learned potential proposed the structures, r²SCAN+rVV10 converged them, and any other method is a single point on those. For five abstractions of H from silanes and germane by H or Br atoms in the gas, whose measured activation energies are 0.03 to 0.22 eV, r²SCAN+rVV10 and HSE06-D3(BJ) gave no barrier, and CCSD(T) on r²SCAN+rVV10's paths was 67% too low, so all missed our mark. The highest step of one atom's removal didn't predict the measured activation energies of eight whole etches of Si and SiO₂, and missed our mark. Three of those, all by halogens or their atoms, had a stage for which no path to a stable product was found, and the other five were off by 0.8 eV on average (about 80%). RPBE has no dispersion term, so can put a state that dispersion binds, as it does a large adsorbed molecule, far too high. The methods' agreement is therefore also counted without it. A value “on a cluster” is a hybrid's on the slab, corrected to the named method on a cluster that is cut from it, and so isn't independent of that hybrid's."}], "members": [{"member": "0, (*Ge)₂(*GeCl)GeCl, bond to *Ge (a back bond)", "note": "Its own record lists a doubt. One of its states has partly filled levels, and so no true spin state. It's to the lowest product found.", "r²SCAN+rVV10": -1.49, "HSE06-D3(BJ)": -1.37, "rev-vdW-DF2": -1.62, "RPBE": -0.89}, {"member": "0, (*Ge)₂(*GeCl)GeCl, bond to *GeCl (a dimer bond)", "note": "Its own record lists a doubt.", "r²SCAN+rVV10": -1.74, "HSE06-D3(BJ)": -1.67, "rev-vdW-DF2": -1.75, "RPBE": -0.96, "ωB97M-V on a cluster": -1.7}, {"member": "1, (*Ge)₂GeCl₂, bond to *Ge (a back bond)", "note": "Its own record lists a doubt. Its layer is crowded, and the value includes that strain or its relief.", "r²SCAN+rVV10": -2.29, "HSE06-D3(BJ)": -2.21, "rev-vdW-DF2": -2.22, "RPBE": -1.73, "ωB97M-V on a cluster": -2.26}, {"member": "2, (*Ge)GeCl₃, bond to *Ge (a back bond)", "note": "Its own record lists a doubt. Earlier steps left its group in a pit, and the value includes the relief of any strain there. Its layer is crowded, and the value includes that strain or its relief.", "r²SCAN+rVV10": -3.18, "HSE06-D3(BJ)": -3.04, "rev-vdW-DF2": -3.14, "RPBE": -4.74}], "agreement": {"margin": 0.03, "all methods but RPBE and ωB97M-V on a cluster": {"on_each_member's_sign": {"agree": 4, "disagree": 0}, "on_each_pair's_order": {"agree": 6, "disagree": 0}}, "all methods": {"on_each_member's_sign": {"agree": 4, "disagree": 0}, "on_each_pair's_order": {"agree": 6, "disagree": 0}}, "HSE06-D3(BJ) against r²SCAN+rVV10": {"on_each_member's_sign": {"agree": 4, "disagree": 0}, "on_each_pair's_order": {"agree": 6, "disagree": 0}, "mean_difference": 0.103, "mean_absolute_difference_as_percent_of_the_mean_size": 4.7, "mean_absolute_difference_in_changes_between_members_as_percent_of_their_mean_size": 4.4}, "rev-vdW-DF2 against r²SCAN+rVV10": {"on_each_member's_sign": {"agree": 4, "disagree": 0}, "on_each_pair's_order": {"agree": 6, "disagree": 0}, "mean_difference": -0.0075, "mean_absolute_difference_as_percent_of_the_mean_size": 2.9, "mean_absolute_difference_in_changes_between_members_as_percent_of_their_mean_size": 11.6}, "RPBE against r²SCAN+rVV10": {"on_each_member's_sign": {"agree": 4, "disagree": 0}, "on_each_pair's_order": {"agree": 6, "disagree": 0}, "mean_difference": 0.095, "mean_absolute_difference_as_percent_of_the_mean_size": 40.2, "mean_absolute_difference_in_changes_between_members_as_percent_of_their_mean_size": 125.6}, "ωB97M-V on a cluster against r²SCAN+rVV10": {"on_each_member's_sign": {"agree": 2, "disagree": 0}, "on_each_pair's_order": {"agree": 1, "disagree": 0}, "mean_difference": 0.035, "mean_absolute_difference_as_percent_of_the_mean_size": 1.7, "mean_absolute_difference_in_changes_between_members_as_percent_of_their_mean_size": 1.8}}}, {"quantity": "the adsorption energy, in eV", "methods_and_checks": ["Plane-wave PAW DFT on slabs in the DFT code, with no zero-point terms. A learned potential proposed the structures, r²SCAN+rVV10 converged them, and any other method is a single point on those. For five abstractions of H from silanes and germane by H or Br atoms in the gas, whose measured activation energies are 0.03 to 0.22 eV, r²SCAN+rVV10 and HSE06-D3(BJ) gave no barrier, and CCSD(T) on r²SCAN+rVV10's paths was 67% too low, so all missed our mark. The highest step of one atom's removal didn't predict the measured activation energies of eight whole etches of Si and SiO₂, and missed our mark. Three of those, all by halogens or their atoms, had a stage for which no path to a stable product was found, and the other five were off by 0.8 eV on average (about 80%). RPBE has no dispersion term, so can put a state that dispersion binds, as it does a large adsorbed molecule, far too high. The methods' agreement is therefore also counted without it. A value “on a cluster” is a hybrid's on the slab, corrected to the named method on a cluster that is cut from it, and so isn't independent of that hybrid's."], "members": [{"member": "1, (*Ge)₂GeCl₂, bond to *Ge (a back bond)", "note": "Its own record lists a doubt. Its layer is crowded, and the value includes that strain or its relief.", "r²SCAN+rVV10": -0.35, "HSE06-D3(BJ)": -0.27, "rev-vdW-DF2": -0.47, "RPBE": -0.13, "ωB97M-V on a cluster": -0.24}, {"member": "2, (*Ge)GeCl₃, bond to *Ge (a back bond)", "note": "Its own record lists a doubt. Earlier steps left its group in a pit, and the value includes the relief of any strain there. Its layer is crowded, and the value includes that strain or its relief.", "r²SCAN+rVV10": -0.33, "HSE06-D3(BJ)": -0.26, "rev-vdW-DF2": -0.44, "RPBE": -0.11, "ωB97M-V on a cluster": -0.24}], "agreement": {"margin": 0.03, "all methods but RPBE and ωB97M-V on a cluster": {"on_each_member's_sign": {"agree": 2, "disagree": 0}, "on_each_pair's_order": {"agree": 0, "disagree": 0, "too_close_to_tell": 1}}, "all methods": {"on_each_member's_sign": {"agree": 2, "disagree": 0}, "on_each_pair's_order": {"agree": 0, "disagree": 0, "too_close_to_tell": 1}}, "HSE06-D3(BJ) against r²SCAN+rVV10": {"on_each_member's_sign": {"agree": 2, "disagree": 0}, "on_each_pair's_order": {"agree": 0, "disagree": 0, "too_close_to_tell": 1}, "mean_difference": 0.075, "mean_absolute_difference_as_percent_of_the_mean_size": 22.1, "mean_absolute_difference_in_changes_between_members_as_percent_of_their_mean_size": null}, "rev-vdW-DF2 against r²SCAN+rVV10": {"on_each_member's_sign": {"agree": 2, "disagree": 0}, "on_each_pair's_order": {"agree": 0, "disagree": 0, "too_close_to_tell": 1}, "mean_difference": -0.115, "mean_absolute_difference_as_percent_of_the_mean_size": 33.8, "mean_absolute_difference_in_changes_between_members_as_percent_of_their_mean_size": null}, "RPBE against r²SCAN+rVV10": {"on_each_member's_sign": {"agree": 2, "disagree": 0}, "on_each_pair's_order": {"agree": 0, "disagree": 0, "too_close_to_tell": 1}, "mean_difference": 0.22, "mean_absolute_difference_as_percent_of_the_mean_size": 64.7, "mean_absolute_difference_in_changes_between_members_as_percent_of_their_mean_size": null}, "ωB97M-V on a cluster against r²SCAN+rVV10": {"on_each_member's_sign": {"agree": 2, "disagree": 0}, "on_each_pair's_order": {"agree": 0, "disagree": 0, "too_close_to_tell": 1}, "mean_difference": 0.1, "mean_absolute_difference_as_percent_of_the_mean_size": 29.4, "mean_absolute_difference_in_changes_between_members_as_percent_of_their_mean_size": null}}}]}